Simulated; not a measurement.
{"formula": "ErSi2", "space_group": "P6/mmm", "property": "surface energy and work function", "of": {"face": "(1 0 -1 0)", "termination": "Si, with Er at 1.17 Å beneath it as cut"}, "method": {"name": "r²SCAN on a slab", "program": "our DFT code", "known_error": "In our r²SCAN tests, work functions were 0.2 eV too low on average and up to 0.7 (37 faces of 16 crystals), and five elements' mean surface energies within 21% of measurement; compounds' are untested."}, "notes": ["The surface stress is rough: in our test on one face of a metal, it went from 0.8 to 1.9 N/m with the mesh and the thickness.", "The cut breaks 25.3 Er–Si (3.05 Å) and 12.7 Si–Si (2.34 Å) bonds per nm², for the two new faces together.", "The slab is bare and stoichiometric. A learned potential (PET-OMat) chose its cut and starting positions, from which r²SCAN relaxed it. A reconstruction may have been missed, and no other thickness was tried.", "The remaining notes are on the crystal's structure and ground state.", "A real form can lie above another if it is made at high pressure or temperature. DFT can also misrank two forms, as r²SCAN puts rutile above anatase, and hcp Co above bcc.", "Er is calculated as trivalent, with its 4f electrons held in the core, so their moment and levels are left out. Its PAW file is pslibrary's, regenerated with an added f projector that was set by agreement with VASP."], "values": {"surface_energy_J_per_m2": 0.78, "work_function_eV": 4.59, "tensile_surface_stress_averaged_over_directions_N_per_m": 0.2, "outer_atoms_move_out_from_slab_middle_A": {"Si": -0.15}}, "structure": {"cell": {"a": 4.053, "c": 3.898}, "sites": [["Er", "1a", 0, 0, 0], ["Si", "2d", "1/3", "2/3", 0.5]], "relaxed_in": "r²SCAN", "starting_structure": "a calculated one from the Materials Project", "slab": {"atoms": 12, "thickness_A": 14.0, "surface_cell": {"a": 3.9, "b": 4.05, "gamma": 90.0}}}, "ground_state": {"method": "r²SCAN", "program": "our DFT code", "energy_above_hull_meV_per_atom": 110, "magnetic_order_without_4f_moments": "none"}, "notes_on_the_results": {"notes": ["The remaining notes are on the crystal's structure and ground state.", "Another structure of this formula, one from the Materials Project in space group I4_1/amd, lies 14 meV per atom below the crystal."]}, "run_times": {"this_property": ["The learned potential PET-OMat, first guess at the structure, which DFT may not use (3 atoms): 10 s on 4 vCPUs (AMD EPYC).", "The learned potential PET-OMat, screening and relaxations of candidate slabs, 3 runs (at most 112 atoms): from 25 s (1 face) to 1.7 min (12 faces) on 16 vCPUs (AMD EPYC), summing to 2.6 min.", "Our DFT code, r²SCAN relaxation in a fixed cell, 4 runs (cell with vacuum): from 10 s (12 atoms, 81 k-points, 3 steps) to 22 s (24 atoms, 54 k-points, 4 steps) on 16 vCPUs (AMD EPYC), summing to 63 s.", "Our DFT code, r²SCAN single point, 4 runs: from 7 s (6 atoms, 1,904 k-points) to 21 s (24 atoms, 112 k-points, cell with vacuum) on 16 vCPUs (AMD EPYC), summing to 56 s.", "Our DFT code, r²SCAN single point, 4 runs: from 7 s (3 atoms, 3,332 k-points) to 46 s (3 atoms, 4,900 k-points) on 4 vCPUs (AMD EPYC), summing to 1.7 min.", "Together these used 80 vCPU-minutes.", "These runs were for 4 cuts of its faces together."]}}